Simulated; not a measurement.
{"conductor": "Au (fcc)", "boundary": "Σ21 (111) twist boundary", "disorientation_deg": 21.8, "series": ["The resistance of grain boundaries in Au (fcc): twist on (111)", "The resistance of the Σ21 (111) twist boundary in cubic conductors"], "method": "Landauer transmission at zero bias between two semi-infinite perfect crystals, from plane-wave PAW DFT in our DFT code, in r²SCAN, PBEsol, LAK (the meta-GGA of Lebeda, Aschebrock and Kümmel) and PBEsol+SOC (with spin–orbit coupling), all on one structure. The junction's potential comes from a slab of 147 atoms, with about 15 Å or more of each crystal, k-points that span 38 Å or more, a Gaussian smearing of 0.1 eV and no search for lower electronic states. Each crystal's potential comes from a bulk run of its own. The plane waves fade out smoothly around 420 eV in r²SCAN, 330 eV in PBEsol, 570 eV in LAK and 330 eV in PBEsol+SOC. The conductance per area, G, is averaged over the electrons' energies at 300 K, with the atoms at rest, and is summed over 1,566 inequivalent k-points in r²SCAN, which the program refined. With G₁ and G₂ the perfect crystals' ballistic conductances, the specific resistance is 1/G − (1/G₁ + 1/G₂)/2, a formula that takes the arriving electrons' directions to be randomised. 1 fΩ m² is 10⁻¹⁵ Ω m². In r²SCAN, PBEsol, LAK and PBEsol+SOC we left out the program's second self-consistent run, at 300 K and on refined k-points.", "structure_found_by": "The clean boundary is flat, ordered and at 0 K. 1,399 trials on interatomic potentials, ranked by the learned potential PET-MAD, proposed its forms. r²SCAN relaxed the best in a periodic bicrystal, whose boundaries are about 16 Å apart, and this is the lowest that ended soundly, or the simplest that ties with it. It was then set between two perfect crystals at r²SCAN's lattice, which were held at the offset of that bicrystal's grains, and r²SCAN relaxed the 22 Å between them again, in a slab with about 7 Å or more of each.", "tests": "On 15 ordered grain boundaries in 11 conductors, 25 Å of each crystal in the slab changed the resistance by at most 0.5%. Relaxing a region about 10 Å thicker around each of those boundaries changed its resistance by at most 2%. As a second code, SIESTA with TBtrans repeated 200 of our smaller ordered boundaries in PBEsol, on the same structures and by the same formula. Of those, 95 had a guest, and 183 were drawn at random. It gave no result on 2 more. Our DFT code's whole resistance differed from SIESTA's by a median 1.3%, and by at most 20%.", "lab_check": "This method missed its lab check. As a share of what measured polycrystals show for each boundary crossed, which is itself uncertain by up to twofold, the median resistance of clean coincidence boundaries was about 90% in Al, 20% in Cu and 20% in Ni. Against less certain measurements it was about 50% in Au and 80% in Mo. Aluminium's coherent twin resisted 9 times as much as in its one measurement, in each of two programs. Earlier studies by this method missed too, as real boundaries in bulk metals resisted more than the calculated ones.", "results": {"r²SCAN": {"specific_resistance_fOhm_m2": 0.131, "conductance_per_fOhm_m2": 0.7606, "perfect_crystal's_ballistic_conductance_per_fOhm_m2": 0.845, "percent_of_channels_reflected": 9.95, "percent_that_must_reflect_for_want_of_a_channel_at_the_same_wavevector_of_this_cell": 3.0, "program's_estimate_of_the_k_sum's_error_in_the_conductance_percent": 0.1}, "PBEsol": {"specific_resistance_fOhm_m2": 0.149, "conductance_per_fOhm_m2": 0.7467, "perfect_crystal's_ballistic_conductance_per_fOhm_m2": 0.84, "percent_of_channels_reflected": 11.1, "percent_that_must_reflect_for_want_of_a_channel_at_the_same_wavevector_of_this_cell": 4.0, "program's_estimate_of_the_k_sum's_error_in_the_conductance_percent": 0.2}, "LAK": {"specific_resistance_fOhm_m2": 0.115, "conductance_per_fOhm_m2": 0.7738, "perfect_crystal's_ballistic_conductance_per_fOhm_m2": 0.85, "percent_of_channels_reflected": 8.93, "percent_that_must_reflect_for_want_of_a_channel_at_the_same_wavevector_of_this_cell": 3.0, "program's_estimate_of_the_k_sum's_error_in_the_conductance_percent": 0.2}, "PBEsol+SOC": {"specific_resistance_fOhm_m2": 0.165, "conductance_per_fOhm_m2": 0.7357, "perfect_crystal's_ballistic_conductance_per_fOhm_m2": 0.838, "percent_of_channels_reflected": 12.2, "percent_that_must_reflect_for_want_of_a_channel_at_the_same_wavevector_of_this_cell": 4.0, "program's_estimate_of_the_k_sum's_error_in_the_conductance_percent": 0.3}}, "range_across_methods_as_percent_of_their_mean": 35.7, "resistivity_that_one_such_boundary_across_a_line_every_10_nm_would_add_uOhm_cm": {"r²SCAN": 1.31, "PBEsol": 1.49, "LAK": 1.15, "PBEsol+SOC": 1.65}, "copper_calculated_likewise": {"boundary": "Σ21 (111) twist boundary", "specific_resistance_fOhm_m2": {"r²SCAN": 0.101, "PBEsol": 0.103, "LAK": 0.102}, "this_boundary's_over_that": {"r²SCAN": 1.3, "PBEsol": 1.4, "LAK": 1.1}}, "the_boundary": {"about": "In r²SCAN, for the clean boundary in the periodic bicrystal. A bond joins atoms within 3.52 Å. An atom is disturbed if its neighbours lie, as a root mean square, over a tenth of the shortest bond from their places in either grain. So small an energy is sensitive to the k-points. ", "lattice_constants_A": [4.124, 4.124, 4.124], "energy_J_m2": 0.155, "excess_volume_A3_per_A2": 0.19, "repeat's_area_A2": 51.6, "the_boundary's_plane_is": "no mirror or glide plane", "disturbed_atoms_per_nm2": 27.2, "net_bonds_missing_per_nm2": 5.8, "shortest_distances_A": {"bicrystal": {"Au–Au": 2.73}, "bulk": {"Au–Au": 2.92}}}, "its_electrons": {"method": "r²SCAN", "percent_reflected_at_0.15_eV_below_the_Fermi_level_at_it_and_0.15_eV_above": [11, 10, 9.0], "least_and_most_Bader_charge_e": {"between_the_crystals": {"Au": [-0.01, 0.01]}, "in_the_lower_crystal": {"Au": 0.0}}}, "structure": {"repeat_in_the_plane_A": [[6.6824, 3.8581, 0.0], [-6.6824, 3.8581, 0.0]], "lower_crystal": {"fills_the_heights_below_A": 5.959, "vectors_A": [[0.9546, -2.7558, 0.0], [2.8639, -0.5512, 0.0], [1.2728, -1.1023, 2.3813]], "atoms_A": [["Au", -1.591, 3.307, 7.15]]}, "atoms_between_A": [["Au", -1.592, 3.303, 7.147], ["Au", 1.268, 2.752, 7.146], ["Au", -2.548, 6.061, 7.147], ["Au", 0.317, 5.512, 7.146], ["Au", 3.182, 4.955, 7.146], ["Au", -0.639, 0.548, 7.152], ["Au", -4.458, 3.855, 7.147], ["Au", 1.587, 4.403, 9.524], ["Au", -3.185, 2.743, 9.523], ["Au", 2.534, 1.649, 9.524], ["Au", -1.273, 4.959, 9.523], ["Au", 0.633, 7.162, 9.54], ["Au", 4.452, 3.848, 9.539], ["Au", -0.326, 2.197, 9.539], ["Au", -2.872, 4.4, 11.867], ["Au", 0.001, 3.852, 11.908], ["Au", 1.905, 6.044, 11.911], ["Au", 2.848, 3.3, 11.914], ["Au", -1.917, 1.626, 11.928], ["Au", -0.948, 6.612, 11.93], ["Au", 0.933, 1.1, 11.933], ["Au", -1.613, 3.274, 14.249], ["Au", -2.528, 6.048, 14.259], ["Au", -4.472, 3.869, 14.259], ["Au", 0.294, 5.466, 14.328], ["Au", 3.152, 4.981, 14.337], ["Au", 1.297, 2.735, 14.339], ["Au", -0.651, 0.533, 14.402], ["Au", 1.555, 4.354, 16.744], ["Au", 0.608, 1.573, 16.818], ["Au", -0.381, 6.56, 16.818], ["Au", 4.439, 4.909, 16.827], ["Au", 3.435, 2.128, 16.897], ["Au", -4.15, 3.223, 16.897], ["Au", -1.303, 3.821, 16.907], ["Au", -0.673, 0.484, 19.212], ["Au", 1.225, 5.979, 19.22], ["Au", 3.135, 3.806, 19.223], ["Au", 0.3, 3.238, 19.225], ["Au", -4.499, 4.893, 19.263], ["Au", -1.626, 5.45, 19.266], ["Au", -2.582, 2.682, 19.268], ["Au", -5.773, 3.781, 21.615], ["Au", 4.732, 3.243, 21.618], ["Au", -0.987, 2.13, 21.618], ["Au", -0.037, 4.885, 21.625], ["Au", 2.82, 5.439, 21.626], ["Au", 1.872, 2.687, 21.626], ["Au", -2.904, 4.337, 21.639], ["Au", 4.415, 4.885, 24.004], ["Au", -1.313, 3.779, 24.007], ["Au", -0.361, 6.538, 24.003], ["Au", 0.596, 1.575, 24.003], ["Au", 1.55, 4.333, 24.008], ["Au", 3.46, 2.13, 24.007], ["Au", -4.181, 3.23, 24.007], ["Au", -0.679, 0.47, 26.389], ["Au", -4.498, 4.88, 26.389], ["Au", -1.633, 5.43, 26.389], ["Au", 1.229, 5.982, 26.39], ["Au", -2.589, 2.675, 26.389], ["Au", 0.276, 3.225, 26.39], ["Au", 3.14, 3.778, 26.39]], "upper_crystal": {"fills_the_heights_above_A": 27.578, "vectors_A": [[1.9093, -2.2046, 0.0], [2.8639, 0.5512, 0.0], [1.5911, -0.5512, 2.3813]], "atoms_A": [["Au", 4.411, 4.875, 24.006]]}}, "run_times": ["r²SCAN relaxation between two leads, in our DFT code (105 atoms): 499 s on 32 vCPUs (Intel Xeon).", "r²SCAN transmission in our DFT code (147 atoms): 397 s on one H100.", "PBEsol transmission in our DFT code (147 atoms): 221 s on one H100.", "LAK transmission in our DFT code (147 atoms): 477 s on one H100.", "PBEsol+SOC transmission in our DFT code (147 atoms): 1,132 s on one H100."]}